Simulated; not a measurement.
{"formula": "CoAl4B2O10", "space_group": "P2_1/c", "property": "infrared spectrum", "method": {"name": "r²SCAN+U (U = 2.3 eV on Co), from the harmonic vibrations at Γ and the Born charges, with those charges from Berry phases, and with the electronic permittivity in PBEsol+U (U = 3.32 eV on Co)", "program": "dft", "known_error": "In our tests of r²SCAN on 200 measured infrared and Raman lines of 41 crystals, half of the frequencies were within 1.6% and nine in ten within 7%, soft ones worst, but no intensity was compared with a measurement; none of those tests was on a magnet."}, "notes": ["By symmetry, the optical modes are 24Ag + 24Bg, seen in Raman spectra alone; and 26Au + 25Bu, seen in infrared spectra alone.", "Only a few kinds of bond are examined in naming a mode's motion, so it may also stretch others.", "The lines are at their harmonic, transverse frequencies. Stability away from Γ wasn't calculated. Intensities are areas, averaged over directions and for a mole of the formula as it's written. A relative one has the largest as 100, and is null where symmetry forbids the line. Brackets give the direction of the field that is absorbed. Only the main shares of the kinetic energy are given.", "The remaining notes are on the crystal's structure and ground state.", "The measured crystal that matches it was made under high pressure, and may be only metastable at normal pressure.", "In our tests on oxides, the gap in r²SCAN with a U missed measured ones by 0.5 eV on average, and was about as often too wide as too narrow.", "r²SCAN+U can choose the wrong magnetic order, or give one to a crystal that really has none."], "caution": "Some of these results are doubtful; see the notes after them.", "values": {"infrared_active_lines": 51, "strongest_line_cm-1": 1043, "its_intensity_km_per_mol": 1928, "total_intensity_km_per_mol": 14049, "highest_polar_longitudinal_frequency_cm-1": 1174, "lines": [{"frequency_cm-1": 150, "symmetry": "Au (∥ b)", "relative_intensity": 0, "raman_active": false, "kinetic_energy": "Co 80%"}, {"frequency_cm-1": 176, "symmetry": "Bu (⊥ b)", "relative_intensity": 2, "raman_active": false, "kinetic_energy": "Co 82%"}, {"frequency_cm-1": 188, "symmetry": "Bu (⊥ b)", "relative_intensity": 1, "raman_active": false, "kinetic_energy": "Co 58%, O 25%"}, {"frequency_cm-1": 205, "symmetry": "Au (∥ b)", "relative_intensity": 0, "raman_active": false, "kinetic_energy": "Co 77%"}, {"frequency_cm-1": 209, "symmetry": "Bg", "relative_intensity": null, "raman_active": true, "kinetic_energy": "O 52%, Al 41%"}, {"frequency_cm-1": 210, "symmetry": "Ag", "relative_intensity": null, "raman_active": true, "kinetic_energy": "Al 50%, O 42%"}, {"frequency_cm-1": 222, "symmetry": "Au (∥ b)", "relative_intensity": 2, "raman_active": false, "kinetic_energy": "O 51%, Co 24%, Al 19%"}, {"frequency_cm-1": 243, "symmetry": "Bu (⊥ b)", "relative_intensity": 3, "raman_active": false, "kinetic_energy": "Al 38%, O 32%, Co 29%"}, {"frequency_cm-1": 253, "symmetry": "Ag", "relative_intensity": null, "raman_active": true, "kinetic_energy": "O 54%, Al 45%", "motion": "stretches Al–O"}, {"frequency_cm-1": 264, "symmetry": "Au (∥ b)", "relative_intensity": 1, "raman_active": false, "kinetic_energy": "Co 39%, Al 31%, O 28%"}, {"frequency_cm-1": 267, "symmetry": "Bg", "relative_intensity": null, "raman_active": true, "kinetic_energy": "O 66%, Al 27%"}, {"frequency_cm-1": 282, "symmetry": "Ag", "relative_intensity": null, "raman_active": true, "kinetic_energy": "O 48%, Al 43%"}, {"frequency_cm-1": 287, "symmetry": "Au (∥ b)", "relative_intensity": 0, "raman_active": false, "kinetic_energy": "O 50%, Al 38%"}, {"frequency_cm-1": 294, "symmetry": "Bu (⊥ b)", "relative_intensity": 0, "raman_active": false, "kinetic_energy": "Al 38%, Co 37%, O 23%"}, {"frequency_cm-1": 299, "symmetry": "Bg", "relative_intensity": null, "raman_active": true, "kinetic_energy": "O 75%, Al 23%"}, {"frequency_cm-1": 317, "symmetry": "Bg", "relative_intensity": null, "raman_active": true, "kinetic_energy": "Al 71%, O 27%"}, {"frequency_cm-1": 321, "symmetry": "Au (∥ b)", "relative_intensity": 0, "raman_active": false, "kinetic_energy": "Al 63%, O 31%"}, {"frequency_cm-1": 322, "symmetry": "Ag", "relative_intensity": null, "raman_active": true, "kinetic_energy": "O 49%, Al 47%"}, {"frequency_cm-1": 328, "symmetry": "Bg", "relative_intensity": null, "raman_active": true, "kinetic_energy": "Al 50%, O 41%"}, {"frequency_cm-1": 330, "symmetry": "Ag", "relative_intensity": null, "raman_active": true, "kinetic_energy": "O 85%"}, {"frequency_cm-1": 338, "symmetry": "Bu (⊥ b)", "relative_intensity": 2, "raman_active": false, "kinetic_energy": "O 54%, Al 25%, Co 18%"}, {"frequency_cm-1": 340, "symmetry": "Bg", "relative_intensity": null, "raman_active": true, "kinetic_energy": "Al 58%, O 37%"}, {"frequency_cm-1": 348, "symmetry": "Bu (⊥ b)", "relative_intensity": 17, "raman_active": false, "kinetic_energy": "O 53%, Al 36%"}, {"frequency_cm-1": 352, "symmetry": "Ag", "relative_intensity": null, "raman_active": true, "kinetic_energy": "Al 54%, O 42%"}, {"frequency_cm-1": 361, "symmetry": "Au (∥ b)", "relative_intensity": 14, "raman_active": false, "kinetic_energy": "O 65%, Al 30%"}, {"frequency_cm-1": 368, "symmetry": "Au (∥ b)", "relative_intensity": 1, "raman_active": false, "kinetic_energy": "O 49%, Al 43%"}, {"frequency_cm-1": 369, "symmetry": "Bu (⊥ b)", "relative_intensity": 2, "raman_active": false, "kinetic_energy": "O 60%, Al 33%", "motion": "stretches Al–O"}, {"frequency_cm-1": 380, "symmetry": "Au (∥ b)", "relative_intensity": 25, "raman_active": false, "kinetic_energy": "Al 54%, O 40%", "motion": "stretches Al–O"}, {"frequency_cm-1": 382, "symmetry": "Bu (⊥ b)", "relative_intensity": 12, "raman_active": false, "kinetic_energy": "O 59%, Al 30%"}, {"frequency_cm-1": 385, "symmetry": "Ag", "relative_intensity": null, "raman_active": true, "kinetic_energy": "O 59%, Al 33%"}, {"frequency_cm-1": 385, "symmetry": "Bg", "relative_intensity": null, "raman_active": true, "kinetic_energy": "Al 51%, O 46%", "motion": "stretches Al–O"}, {"frequency_cm-1": 403, "symmetry": "Ag", "relative_intensity": null, "raman_active": true, "kinetic_energy": "Al 59%, O 39%", "motion": "stretches Al–O"}, {"frequency_cm-1": 407, "symmetry": "Bg", "relative_intensity": null, "raman_active": true, "kinetic_energy": "O 63%, Al 30%"}, {"frequency_cm-1": 410, "symmetry": "Ag", "relative_intensity": null, "raman_active": true, "kinetic_energy": "O 61%, Al 31%"}, {"frequency_cm-1": 417, "symmetry": "Au (∥ b)", "relative_intensity": 8, "raman_active": false, "kinetic_energy": "O 51%, Al 28%, Co 16%"}, {"frequency_cm-1": 423, "symmetry": "Bu (⊥ b)", "relative_intensity": 63, "raman_active": false, "kinetic_energy": "O 47%, Al 40%", "motion": "stretches Al–O"}, {"frequency_cm-1": 425, "symmetry": "Au (∥ b)", "relative_intensity": 23, "raman_active": false, "kinetic_energy": "O 60%, Al 32%", "motion": "stretches Al–O"}, {"frequency_cm-1": 438, "symmetry": "Ag", "relative_intensity": null, "raman_active": true, "kinetic_energy": "O 66%, Al 34%"}, {"frequency_cm-1": 443, "symmetry": "Bg", "relative_intensity": null, "raman_active": true, "kinetic_energy": "O 77%, Al 18%", "motion": "stretches Al–O"}, {"frequency_cm-1": 449, "symmetry": "Au (∥ b)", "relative_intensity": 3, "raman_active": false, "kinetic_energy": "O 62%, Al 24%"}, {"frequency_cm-1": 451, "symmetry": "Bu (⊥ b)", "relative_intensity": 85, "raman_active": false, "kinetic_energy": "Al 68%, O 31%", "motion": "stretches Al–O"}, {"frequency_cm-1": 469, "symmetry": "Ag", "relative_intensity": null, "raman_active": true, "kinetic_energy": "O 65%, Al 30%", "motion": "stretches Al–O"}, {"frequency_cm-1": 472, "symmetry": "Bu (⊥ b)", "relative_intensity": 0, "raman_active": false, "kinetic_energy": "O 61%, Al 37%", "motion": "stretches Al–O"}, {"frequency_cm-1": 472, "symmetry": "Bg", "relative_intensity": null, "raman_active": true, "kinetic_energy": "O 89%"}, {"frequency_cm-1": 478, "symmetry": "Ag", "relative_intensity": null, "raman_active": true, "kinetic_energy": "O 80%, Al 16%"}, {"frequency_cm-1": 484, "symmetry": "Bu (⊥ b)", "relative_intensity": 7, "raman_active": false, "kinetic_energy": "Al 45%, O 44%"}, {"frequency_cm-1": 487, "symmetry": "Au (∥ b)", "relative_intensity": 0, "raman_active": false, "kinetic_energy": "O 77%"}, {"frequency_cm-1": 488, "symmetry": "Bg", "relative_intensity": null, "raman_active": true, "kinetic_energy": "O 89%", "motion": "turns BO₄ groups"}, {"frequency_cm-1": 493, "symmetry": "Bu (⊥ b)", "relative_intensity": 4, "raman_active": false, "kinetic_energy": "O 87%", "motion": "turns BO₄ groups"}, {"frequency_cm-1": 495, "symmetry": "Au (∥ b)", "relative_intensity": 23, "raman_active": false, "kinetic_energy": "O 63%, Al 31%"}, {"frequency_cm-1": 511, "symmetry": "Bg", "relative_intensity": null, "raman_active": true, "kinetic_energy": "Al 62%, O 27%"}, {"frequency_cm-1": 518, "symmetry": "Ag", "relative_intensity": null, "raman_active": true, "kinetic_energy": "O 90%", "motion": "bends BO₄ groups"}, {"frequency_cm-1": 520, "symmetry": "Au (∥ b)", "relative_intensity": 1, "raman_active": false, "kinetic_energy": "Al 56%, O 39%"}, {"frequency_cm-1": 532, "symmetry": "Bu (⊥ b)", "relative_intensity": 1, "raman_active": false, "kinetic_energy": "O 52%, Al 41%"}, {"frequency_cm-1": 535, "symmetry": "Au (∥ b)", "relative_intensity": 4, "raman_active": false, "kinetic_energy": "O 86%", "motion": "stretches Al–O"}, {"frequency_cm-1": 555, "symmetry": "Ag", "relative_intensity": null, "raman_active": true, "kinetic_energy": "O 83%", "motion": "stretches Al–O"}, {"frequency_cm-1": 558, "symmetry": "Bg", "relative_intensity": null, "raman_active": true, "kinetic_energy": "O 90%", "motion": "bends BO₄ groups"}, {"frequency_cm-1": 574, "symmetry": "Au (∥ b)", "relative_intensity": 7, "raman_active": false, "kinetic_energy": "O 89%", "motion": "bends BO₄ groups"}, {"frequency_cm-1": 577, "symmetry": "Bg", "relative_intensity": null, "raman_active": true, "kinetic_energy": "O 79%, Al 17%", "motion": "stretches Al–O"}, {"frequency_cm-1": 579, "symmetry": "Bu (⊥ b)", "relative_intensity": 27, "raman_active": false, "kinetic_energy": "O 84%", "motion": "stretches Al–O"}, {"frequency_cm-1": 582, "symmetry": "Bg", "relative_intensity": null, "raman_active": true, "kinetic_energy": "O 51%, Al 48%"}, {"frequency_cm-1": 591, "symmetry": "Bu (⊥ b)", "relative_intensity": 1, "raman_active": false, "kinetic_energy": "O 98%", "motion": "bends BO₄ groups"}, {"frequency_cm-1": 598, "symmetry": "Ag", "relative_intensity": null, "raman_active": true, "kinetic_energy": "Al 81%", "motion": "stretches Al–O"}, {"frequency_cm-1": 630, "symmetry": "Bu (⊥ b)", "relative_intensity": 13, "raman_active": false, "kinetic_energy": "O 89%", "motion": "bends BO₄ groups"}, {"frequency_cm-1": 633, "symmetry": "Au (∥ b)", "relative_intensity": 4, "raman_active": false, "kinetic_energy": "O 87%", "motion": "bends BO₄ groups"}, {"frequency_cm-1": 634, "symmetry": "Ag", "relative_intensity": null, "raman_active": true, "kinetic_energy": "O 83%", "motion": "stretches Al–O"}, {"frequency_cm-1": 650, "symmetry": "Bg", "relative_intensity": null, "raman_active": true, "kinetic_energy": "O 83%, Al 16%", "motion": "stretches Al–O"}, {"frequency_cm-1": 654, "symmetry": "Ag", "relative_intensity": null, "raman_active": true, "kinetic_energy": "O 94%", "motion": "bends BO₄ groups"}, {"frequency_cm-1": 659, "symmetry": "Bg", "relative_intensity": null, "raman_active": true, "kinetic_energy": "O 93%", "motion": "bends BO₄ groups"}, {"frequency_cm-1": 665, "symmetry": "Au (∥ b)", "relative_intensity": 0, "raman_active": false, "kinetic_energy": "O 87%", "motion": "bends BO₄ groups"}, {"frequency_cm-1": 670, "symmetry": "Bu (⊥ b)", "relative_intensity": 28, "raman_active": false, "kinetic_energy": "O 77%", "motion": "stretches Al–O"}, {"frequency_cm-1": 690, "symmetry": "Ag", "relative_intensity": null, "raman_active": true, "kinetic_energy": "O 95%", "motion": "bends BO₄ groups"}, {"frequency_cm-1": 704, "symmetry": "Bu (⊥ b)", "relative_intensity": 4, "raman_active": false, "kinetic_energy": "O 91%", "motion": "bends BO₄ groups"}, {"frequency_cm-1": 706, "symmetry": "Au (∥ b)", "relative_intensity": 11, "raman_active": false, "kinetic_energy": "O 83%, Al 15%", "motion": "stretches Al–O"}, {"frequency_cm-1": 719, "symmetry": "Bg", "relative_intensity": null, "raman_active": true, "kinetic_energy": "O 72%, Al 20%", "motion": "bends BO₄ groups"}, {"frequency_cm-1": 736, "symmetry": "Au (∥ b)", "relative_intensity": 23, "raman_active": false, "kinetic_energy": "O 63%, B 20%, Al 16%", "motion": "stretches Al–O"}, {"frequency_cm-1": 763, "symmetry": "Bu (⊥ b)", "relative_intensity": 44, "raman_active": false, "kinetic_energy": "O 77%, Al 16%", "motion": "stretches Al–O"}, {"frequency_cm-1": 782, "symmetry": "Ag", "relative_intensity": null, "raman_active": true, "kinetic_energy": "O 90%", "motion": "bends BO₄ groups"}, {"frequency_cm-1": 782, "symmetry": "Au (∥ b)", "relative_intensity": 0, "raman_active": false, "kinetic_energy": "O 89%", "motion": "bends BO₄ groups"}, {"frequency_cm-1": 792, "symmetry": "Bg", "relative_intensity": null, "raman_active": true, "kinetic_energy": "O 90%", "motion": "bends BO₄ groups"}, {"frequency_cm-1": 798, "symmetry": "Bu (⊥ b)", "relative_intensity": 0, "raman_active": false, "kinetic_energy": "O 88%", "motion": "bends BO₄ groups"}, {"frequency_cm-1": 816, "symmetry": "Bu (⊥ b)", "relative_intensity": 64, "raman_active": false, "kinetic_energy": "O 51%, B 48%", "motion": "stretches B–O antisymmetrically"}, {"frequency_cm-1": 826, "symmetry": "Ag", "relative_intensity": null, "raman_active": true, "kinetic_energy": "O 89%", "motion": "stretches Al–O"}, {"frequency_cm-1": 831, "symmetry": "Bg", "relative_intensity": null, "raman_active": true, "kinetic_energy": "O 90%", "motion": "stretches Al–O"}, {"frequency_cm-1": 845, "symmetry": "Au (∥ b)", "relative_intensity": 1, "raman_active": false, "kinetic_energy": "O 91%", "motion": "stretches B–O"}, {"frequency_cm-1": 851, "symmetry": "Ag", "relative_intensity": null, "raman_active": true, "kinetic_energy": "O 97%", "motion": "stretches B–O symmetrically"}, {"frequency_cm-1": 870, "symmetry": "Bg", "relative_intensity": null, "raman_active": true, "kinetic_energy": "O 47%, B 47%", "motion": "stretches B–O antisymmetrically"}, {"frequency_cm-1": 873, "symmetry": "Bu (⊥ b)", "relative_intensity": 27, "raman_active": false, "kinetic_energy": "O 65%, B 31%", "motion": "stretches B–O"}, {"frequency_cm-1": 898, "symmetry": "Ag", "relative_intensity": null, "raman_active": true, "kinetic_energy": "B 74%, O 23%", "motion": "stretches B–O antisymmetrically"}, {"frequency_cm-1": 900, "symmetry": "Bg", "relative_intensity": null, "raman_active": true, "kinetic_energy": "O 64%, B 28%", "motion": "stretches B–O"}, {"frequency_cm-1": 932, "symmetry": "Bu (⊥ b)", "relative_intensity": 55, "raman_active": false, "kinetic_energy": "B 63%, O 32%", "motion": "stretches B–O antisymmetrically"}, {"frequency_cm-1": 956, "symmetry": "Au (∥ b)", "relative_intensity": 7, "raman_active": false, "kinetic_energy": "B 53%, O 36%", "motion": "stretches B–O antisymmetrically"}, {"frequency_cm-1": 974, "symmetry": "Bg", "relative_intensity": null, "raman_active": true, "kinetic_energy": "B 60%, O 31%", "motion": "stretches B–O antisymmetrically"}, {"frequency_cm-1": 981, "symmetry": "Ag", "relative_intensity": null, "raman_active": true, "kinetic_energy": "B 64%, O 31%", "motion": "stretches B–O antisymmetrically"}, {"frequency_cm-1": 1025, "symmetry": "Au (∥ b)", "relative_intensity": 0, "raman_active": false, "kinetic_energy": "B 63%, O 33%", "motion": "stretches B–O antisymmetrically"}, {"frequency_cm-1": 1040, "symmetry": "Ag", "relative_intensity": null, "raman_active": true, "kinetic_energy": "B 77%, O 22%", "motion": "stretches B–O antisymmetrically"}, {"frequency_cm-1": 1043, "symmetry": "Au (∥ b)", "relative_intensity": 100, "raman_active": false, "kinetic_energy": "B 77%, O 22%", "motion": "stretches B–O antisymmetrically"}, {"frequency_cm-1": 1050, "symmetry": "Bg", "relative_intensity": null, "raman_active": true, "kinetic_energy": "B 78%, O 21%", "motion": "stretches B–O antisymmetrically"}, {"frequency_cm-1": 1070, "symmetry": "Bu (⊥ b)", "relative_intensity": 0, "raman_active": false, "kinetic_energy": "B 79%, O 18%", "motion": "stretches B–O antisymmetrically"}]}, "structure": {"cell": {"a": 7.196, "b": 4.361, "c": 9.524, "beta": 108.32}, "sites": [["Co", "2a", 0, 0, 0], ["Al", "4e", 0.2036, 0.0206, 0.3319], ["Al", "4e", 0.425, 0.0048, 0.1087], ["B", "4e", 0.2093, 0.5706, 0.1492], ["O", "4e", 0.0412, 0.7078, 0.1852], ["O", "4e", 0.2127, 0.6985, 0.0046], ["O", "4e", 0.2192, 0.241, 0.156], ["O", "4e", 0.3799, 0.7424, 0.2575], ["O", "4e", 0.3869, 0.215, 0.9386]], "relaxed_in": "r²SCAN+U (U = 2.3 eV on Co)", "starting_structure": "a measured one from the Crystallography Open Database"}, "ground_state": {"method": "r²SCAN+U", "program": "dft", "energy_above_hull_meV_per_atom": 14, "magnetic_order": "ferromagnetic", "kind_of_order_is_decided_in_this_method": false}, "notes_on_the_results": {"notes": ["HSE06 gave no electronic permittivity. In HSE06 the crystal doesn't keep its magnetic order. So PBEsol stood in for HSE06, with a U of 3.32 eV on Co. In our tests PBEsol+U's value was 8 to 34% above HSE06's in seven magnets, and 81% in one with a narrow gap, so it doesn't compare well with another crystal's in HSE06.", "The second strongest line, at 451 cm⁻¹, is 85% as strong as the strongest, so a small error could make them change places.", "The Born charges, as means over directions and each element's atoms, are 2.03 for Co, 3.04 for Al, 2.36 for B and −1.89 for O. A line's dipole needn't follow from the mean Born charges, since their principal values run from −2.53 to −1.44 for O.", "The remaining notes are on the crystal's structure and ground state.", "The magnetic order is undecided, since the lowest states are too close to rank with confidence.", "The gap depends on the order: in r²SCAN+U and on the same k-points, another state, with opposed spins and no net moment, has a gap that is 0.09 eV wider."]}, "run_times": {"this_property": ["r²SCAN+U finite-difference Γ-point phonons with their ground state (34 atoms, 36 k-points, spin-polarised): 41 min on 16 vCPUs (AMD EPYC).", "r²SCAN+U single point with Berry-phase polarisation, 52 runs (34 atoms, 72 k-points, spin-polarised): 82 s to 4.5 min each on 16 vCPUs, summing to 2.2 h.", "HSE06 single point (34 atoms, 12 k-points, spin-polarised): 15 min on 16 vCPUs (AMD EPYC).", "PBEsol+U single point, 2 runs (34 atoms, 36 k-points, spin-polarised): 24 to 32 s each on 4 vCPUs (AMD EPYC).", "PBEsol+U single point (34 atoms, 144 k-points, spin-polarised): 19 s on 16 vCPUs (AMD EPYC).", "PBEsol+U search for the lowest filling of the orbitals (34 atoms, 12 k-points, spin-polarised, light settings): 3.8 min on 4 vCPUs (AMD EPYC).", "PBEsol+U single point with band energies, 3 runs (34 atoms, 144 k-points, spin-polarised): from 22 s (bands at 17 k-points) to 41 s (bands at 85 k-points) on 16 vCPUs (AMD EPYC), summing to 94 s.", "PBEsol+U DFPT permittivity and Born charges with their ground state (34 atoms, 36 k-points, 144-point k-mesh for the field's response in a reduced basis, spin-polarised): 3.9 min on 16 vCPUs (AMD EPYC).", "Together these used 53 vCPU-hours."]}}